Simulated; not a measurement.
{"formula": "Li3Ca2PaSe6", "space_group": "C2/m", "property": "spin–orbit splittings at the band edges", "method": {"name": "r²SCAN with spin–orbit coupling", "program": "dft", "known_error": "In our tests on 11 semiconductors with no atom heavier than tellurium, r²SCAN's split-off energies were typically 5% under the measured ones (in Carrier and Wei, arXiv:cond-mat/0403409), while its gaps are usually too narrow, and its spin splittings have had only one test against measurement (Sakano et al., arXiv:1205.3005)."}, "notes": ["The bands, and so the gap, were made self-consistent with spin–orbit coupling, with no atom moved.", "The crystal has an inversion, which with time reversal keeps every level twofold, so no band's spins are split.", "Coordinates of k are in the reciprocal axes of the conventional cell.", "The remaining notes are on the crystal's structure and ground state.", "Few compounds of Pa have been made, so a missing competing phase is likelier than usual.", "The gap in r²SCAN is typically 20 to 30% too narrow, by our tests.", "With spin–orbit coupling a gap in r²SCAN is usually too narrow, so it needn't be nearer the real one than the gap without."], "values": {"r²SCAN_gap_without_the_coupling_eV": 1.91, "r²SCAN_gap_with_the_coupling_eV": 1.78, "valence_top_at": "near k = (0.25, 0, −0.04)", "conduction_bottom_at": "Γ", "valence_spin_splitting_meV": 0, "valence_spin_splitting_coefficient_α_eV_Å": 0, "conduction_spin_splitting_meV": 0, "conduction_spin_splitting_coefficient_α_eV_Å": 0}, "structure": {"cell": {"a": 7.121, "b": 12.389, "c": 6.872, "beta": 109.95}, "sites": [["Li", "2a", 0, 0, 0], ["Li", "4g", 0, 0.3446, 0], ["Ca", "4h", 0, 0.168, 0.5], ["Pa", "2d", 0, 0.5, 0.5], ["Se", "4i", 0.2627, 0, 0.7477], ["Se", "8j", 0.2413, 0.342, 0.7542]], "relaxed_in": "r²SCAN", "starting_structure": "a calculated one from the Alexandria database"}, "ground_state": {"method": "r²SCAN", "program": "dft", "energy_above_hull_meV_per_atom": 0, "magnetic_order": "none"}, "notes_on_the_results": {"notes": ["Without the coupling, neither edge is a threefold level that lies clear of the other bands, so no split-off energy is given."]}, "run_times": {"this_property": ["r²SCAN+SOC single point with band energies (12 atoms, 36 k-points, with a search for the band edges over many further k-points): 19 s on 16 vCPUs (Intel Xeon)."]}}